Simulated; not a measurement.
{"formula": "MnFeI4", "space_group": "P-42c", "property": "electric field gradients and quadrupole couplings", "method": {"name": "r²SCAN+U+rVV10 (U = 1.7 eV on Mn and 2.5 eV on Fe)", "program": "dft", "known_error": "In our tests on 74 crystals, none a known magnet or with a U, 83 quadrupole couplings lay typically 10% from the measured ones, but small ones can be far off, and in four salts with nearly degenerate d orbitals Fe's Mössbauer splittings were mostly 1.6 to 3 times too large."}, "notes": ["The gradients are for atoms at rest. Vzz is the tensor's principal value of largest size. A coupling is the size of eQVzz/h, for the isotope's tabulated quadrupole moment Q (Stone, IAEA, INDC(NDS)-0833, 2021).", "Spin–orbit coupling is left out, which can move the gradients at and beside I. In our tests it moved some heavy elements' by next to nothing, and Bi's in Bi₂Se₃ by over half.", "The gradients are those of the magnetic state, whose order, uneven filling of the orbitals or slight distortion can give a site a gradient or an asymmetry that the structure's symmetry forbids. Where it makes a site's atoms differ, the largest is given. An NQR line leaves out the hyperfine field of that order, which would split it.", "The remaining notes are on the crystal's structure and ground state.", "In our tests on five chlorides and bromides, the gap in r²SCAN with a U was up to 1.5 eV too narrow.", "r²SCAN+U+rVV10 can choose the wrong magnetic order, or give one to a crystal that really has none."], "caution": "Some of these results are doubtful; see the notes after them.", "structure": {"cell": {"a": 6.151, "c": 12.048}, "sites": [["Mn", "2b", 0.5, 0, 0.25], ["Fe", "2e", 0, 0, 0], ["I", "8n", 0.2624, 0.245, 0.6235]], "relaxed_in": "r²SCAN+U+rVV10 (U = 1.7 eV on Mn and 2.5 eV on Fe)", "starting_structure": "a calculated one from the Alexandria database"}, "values": {"sites": {"Mn": {"Vzz_1e21_V_per_m2": -0.36, "asymmetry": 0.96, "isotope": "55Mn", "quadrupole_coupling_size_MHz": 2.84, "highest_NQR_line_MHz": 0.758}, "Fe": {"Vzz_1e21_V_per_m2": 19.6, "asymmetry": 0.0}, "I": {"Vzz_1e21_V_per_m2": -27.6, "asymmetry": 0.76, "Vzz_axis": "at 88° to its shortest bond (to Fe)", "isotope": "127I", "quadrupole_coupling_size_MHz": 460, "highest_NQR_line_MHz": 127}}}, "ground_state": {"method": "r²SCAN+U+rVV10", "program": "dft", "energy_above_hull_meV_per_atom": 54, "magnetic_order": "ferrimagnetic"}, "notes_on_the_results": {"notes": ["By Löwdin's projections, I's p orbital along the axis of Vzz holds 1.94 electrons, and the two across it 1.78 each on average. These counts move charge from anions to cations, so they compare only between sites with like neighbours, and to about 0.03 electron. In our tests an imbalance of under 0.2 electron followed the gradient poorly.", "Where the asymmetry is near 1, Vzz's sign and axis say little.", "The remaining notes are on the crystal's structure and ground state.", "The electrons with a U may settle in several states, and this is the lowest that a search found in this cell."]}, "run_times": {"this_property": ["r²SCAN+U+rVV10 single point with electric field gradients (12 atoms, 100 k-points, spin-polarised): 76 s on 16 vCPUs (Intel Xeon).", "r²SCAN+U+rVV10 single point (12 atoms, 100 k-points, spin-polarised): 68 s on 16 vCPUs (Intel Xeon).", "Together these used 38 vCPU-minutes."]}}